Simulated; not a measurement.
{"material": "amorphous Ti₇₀Ca₂₄W₆", "nominal_atomic_percent": {"Ca": 24.0, "Ti": 70.0, "W": 6.0}, "how_its_cells_were_made": "The learned potential PET-MAD-S 1.6 cooled 6 melts of about 100 atoms (starting temperature 1700 to 1800 K) at 19 to 20 K/ps, with its pressure corrected to DFT's, to 45% of their starting temperature, and then to 300 K in a few ps. VASP, in r²SCAN at one k-point, without spin, then relaxed each glass's atoms and volume at 0 K. So fast a quench leaves more disorder than a real glass has, and the composition may really crystallise or unmix.", "caution": "Some of these results are doubtful; see the notes after them.", "cell": "Number 6 of 6. One cell's values scatter about the glass's.", "atoms_in_the_cell": {"Ca": 24, "Ti": 70, "W": 6}, "structure": {"method": "A learned potential's quench, relaxed in r²SCAN by VASP.", "cubic_cell_side_angstrom": 13.233, "positions_angstrom": {"Ca": [[11.7, 11.33, 8.19], [8.97, 10.7, 5.52], [11.73, 7.62, 9.54], [12.41, 9.99, 11.91], [9.29, 8.26, 2.79], [8.67, 2.13, 11.28], [12.22, 8.25, 5.74], [11.59, 1.67, 8.69], [9.2, 7.77, 12.39], [8.27, 0.06, 8.3], [8.54, 7.2, 6.41], [11.25, 4.78, 4.06], [12.16, 11.24, 2.48], [9.36, 11.36, 0.12], [12.01, 0.28, 11.93], [8.32, 3.4, 6.61], [11.11, 1.95, 1.64], [8.54, 4.83, 1.15], [8.6, 9.8, 9.59], [12.35, 6.99, 1.14], [11.73, 4.86, 7.56], [11.71, 4.32, 11.65], [8.47, 5.37, 9.69], [11.06, 0.88, 5.17]], "Ti": [[1.04, 0.98, 1.63], [1.02, 3.08, 4.43], [1.24, 5.81, 3.97], [5.64, 5.92, 1.75], [5.62, 10.16, 10.33], [1.1, 10.85, 5.02], [5.71, 5.71, 6.58], [3.75, 9.75, 4.08], [3.4, 11.4, 6.34], [8.62, 12.83, 2.86], [3.61, 6.78, 7.46], [3.42, 4.36, 5.53], [2.02, 6.54, 1.4], [4.42, 10.95, 1.54], [6.96, 10.53, 2.47], [1.36, 5.26, 9.6], [1.19, 2.94, 7.21], [3.28, 1.42, 8.69], [5.92, 11.21, 5.03], [1.91, 9.57, 0.62], [1.17, 2.52, 9.97], [3.65, 9.22, 8.78], [1.11, 0.31, 4.38], [3.48, 3.68, 11.02], [6.15, 7.2, 11.65], [5.22, 0.12, 6.77], [5.69, 3.12, 1.96], [1.4, 7.87, 8.76], [7.5, 0.43, 5.2], [5.99, 4.19, 12.22], [3.72, 0.39, 0.95], [6.97, 12.47, 11.43], [4.2, 11.73, 11.9], [0.83, 3.82, 1.84], [5.83, 10.88, 7.78], [3.99, 8.83, 12.23], [3.45, 4.68, 2.81], [5.42, 8.57, 6.15], [3.39, 3.26, 0.49], [1.51, 7.51, 11.87], [1.39, 8.54, 3.37], [1.17, 12.89, 9.89], [1.33, 5.81, 6.72], [4.06, 8.19, 1.78], [5.3, 2.85, 7.21], [3.03, 0.87, 11.42], [1.4, 10.67, 8.07], [5.84, 2.59, 9.9], [3.63, 6.86, 10.3], [5.46, 5.14, 9.46], [5.55, 1.55, 12.45], [1.66, 12.16, 13.0], [6.19, 5.06, 4.13], [1.46, 4.92, 12.58], [5.37, 2.4, 4.58], [6.02, 0.27, 2.86], [5.93, 7.7, 8.72], [6.46, 10.05, 12.76], [1.05, 2.35, 12.61], [3.82, 12.74, 4.07], [3.98, 5.97, 12.85], [2.12, 8.54, 6.02], [1.98, 11.74, 2.46], [7.93, 2.23, 3.41], [7.84, 1.43, 0.96], [6.13, 8.02, 3.64], [3.1, 1.66, 5.87], [5.48, 13.21, 9.59], [1.98, 10.2, 10.82], [1.29, 0.01, 7.17]], "W": [[3.27, 4.12, 8.23], [3.49, 11.9, 9.01], [3.76, 6.92, 4.42], [6.57, 12.45, 0.67], [6.58, 8.13, 1.0], [3.03, 1.89, 3.09]]}}, "density": {"method": "The volume that VASP's r²SCAN gave after the learned potential's quench.", "known_error": "Against 31 measured amorphous metals it was 3% high on average, and its root-mean-square error in a change was 9%.", "g_per_cm3": 3.88}, "resistivity": {"method": "Calculated by the Kubo–Greenwood formula, in r²SCAN without spin, by our plane-wave PAW DFT code, at 500 eV on a shifted 3×3×3 mesh. The formula's delta function is broadened to a half-width of 0.1 eV at 1/e of its height. The conductivity is averaged over the axes. The structure is VASP's relaxed one, with no thermal motion, so the temperature enters only by the Fermi function. Spin–orbit coupling, localisation beyond the cell, and a real sample's impurities, voids and surfaces are left out.", "known_error": "It narrowly missed our bar on 93 measured amorphous metals with under 40% of Mn, Fe and Co. It was about 10% low on average, and the root-mean-square error of the logarithm was 26% (32% among films), against 53% for one constant. By a split made afterwards, the 71 that are based on transition metals give 21% against 28%, with 83% of clearly different pairs in the right order, where our bar is 85%. All ten that measure over 300 µΩ cm came out at 0.4 to 0.7 of that. Only one of the 93 held nitrogen, and none was a boride or phosphide of an early transition metal.", "at_300_k_microohm_cm": 199.0, "at_other_broadenings_microohm_cm": {"0.05 eV": 204.0, "0.2 eV": 197.0, "0.4 eV": 196.0}, "notes_on_the_results": {"cautions": ["Among the checked alloys that were calculated at 100 to 200 µΩ cm, one constant did as well as this method (22%), so a small difference from another such alloy may not be real."]}}, "density_of_states": {"method": "Our sums over the same levels, in r²SCAN without spin, by our plane-wave PAW DFT code, each broadened by exp(−x²/s²) with s = 0.15 eV, and counting both spins.", "known_error": "It wasn't checked against measurements. A measured Sommerfeld coefficient is larger than the bare one, by the electrons' coupling to vibrations and spins.", "at_the_fermi_level_per_ev_and_atom": 1.2}, "notes_on_the_results": {"caution": ["Some or all of this alloy's cells have partly unmixed, into domains about as wide as a cell. So the values can depend on the cell's size, and needn't be a uniform glass's."]}, "run_times": ["r²SCAN ground state and Kubo–Greenwood sums in our DFT code (100 atoms): 485 s on 16 vCPUs (AMD EPYC)."]}